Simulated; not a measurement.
{"formula": "HfO2", "space_group": "Pca2_1", "property": "point defect", "of": {"defect": "Ni on Hf's site"}, "method": {"name": "DD-RSH-CAM supercell at one k-point, with the atoms relaxed from where r²SCAN left them after a search in PBEsol, and corrected for its size, with r²SCAN's changes of energy in a larger supercell of 192 atoms", "program": "VASP 6.6.1, with our DFT code for the band gap and the permittivities, and pydefect 0.10.1 for the correction", "known_error": "Only four levels of V to Ni in semiconductors were checked, which were 0.5 eV from measured ones on average and up to 1.2; those tests had no larger supercell and no relaxation in the hybrid. This method failed a later check on 3d metals on a host atom's site, though it would have passed without the cases in Ge. It missed 4 of 13 measured levels, and we allowed at most a fifth. With each missed one put at a band edge, it was off by 27% of the gap on average, and a guess of mid-gap by 28%. That leaves out 32 more, which it hadn't settled or hadn't been run for. Of the 8 in hosts other than Ge it missed 1, and was off by 19%, against that guess's 23%."}, "notes": ["Charges from +2 to −4 were calculated, in a supercell of 96 atoms whose images lie 10.5 Å apart. There, at one mean-value k-point, away from Γ, VASP relaxed 79 defect structures with PBEsol, and then, with r²SCAN, the best at each charge that the defect held. A relaxation stops, often at its first step in the second functional, once it is predicted to gain under 4 meV more in the first or 8 meV in the second, and that gain is counted. One that runs out of steps may have up to 50 meV left. The size correction (after Kumagai and Oba) uses a static permittivity of 19 to 24 by axis.", "The remaining notes are on the crystal's structure and ground state.", "The gap in r²SCAN is typically 20 to 30% too narrow, by our tests."], "caution": "Some of these results are doubtful; see the notes after them.", "structure": {"cell": {"a": 5.247, "b": 5.031, "c": 5.06}, "sites": [["Hf", "4a", 0.0325, 0.233, 0], ["O", "4a", 0.133, 0.43, 0.3602], ["O", "4a", 0.2321, 0.9611, 0.7499]], "relaxed_in": "r²SCAN", "starting_structure": "a calculated one from the Materials Project"}, "values": {"stable_charges": null, "transition_levels": null}, "ground_state": {"method": "r²SCAN", "program": "our DFT code", "energy_above_hull_meV_per_atom": 20, "magnetic_order": "none"}, "notes_on_the_results": {"notes": ["VASP then relaxed the perfect cell and seven of the defect's structures in DD-RSH-CAM, on the same lattice. The perfect cell's atoms moved by up to 0.05 Å, which gained 0.15 eV, and the defect's structures were given the same moves beforehand. The valence-band top is the perfect cell's highest level, moved by r²SCAN's step from its k-point to the true top. The gap of 7.19 eV is DD-RSH-CAM's by our DFT code on r²SCAN's structure, plus the 0.07 eV by which relaxing widened it at the cell's k-point. These values leave out spin–orbit coupling, which narrows the ground state's gap by 0.05 eV. DD-RSH-CAM's share of exact exchange falls from 100% at short range to 21% at long range, which is the inverse of the crystal's electronic permittivity, and is half way between at 0.3 Å. Where a band edge is made of d levels whose shell isn't full, DD-RSH-CAM's gap can be far too wide: by 1 to 3 eV in the monoxides from MnO to NiO (Liu et al., 2020, J. Phys.: Condens. Matter 32, 015502). In our tests it is 0.7 eV too wide in TiO₂, whose shell is empty, and in LiCoO₂, whose cobalt has no moment, it is 6.5 eV where HSE06 gives 4.2.", "With r²SCAN, VASP also relaxed the states that are stable or nearly so in a larger supercell, of 192 atoms whose images lie 14.3 Å apart, and corrected them likewise. That changed their energies by +0.07 eV at +2, +0.01 eV at +1, +0.01 eV at 0, +0.01 eV at −1, +0.04 eV at −2, +0.01 eV at −3 and +0.11 eV at −4. DD-RSH-CAM wasn't run in that cell, and its energies at those charges are given the same changes.", "Its levels in DD-RSH-CAM aren't settled, since not every run finished soundly.", "Counting from the valence-band top, the study from r²SCAN's energies, in HSE06's gap of 6.1 eV, has (+2/+1) at 0.87 eV; (+1/0) at 0.95 eV; (0/−1) at 1.37 eV; (−1/−2) at 1.82 eV; (−2/−3) at 5.03 eV; (−3/−4) at 5.10 eV. That puts (+2/+1) 5.21 eV, (+1/0) 5.14 eV, (0/−1) 4.72 eV, (−1/−2) 4.26 eV, (−2/−3) 1.05 eV and (−3/−4) 0.99 eV below HSE06's conduction-band bottom.", "These further numbers aren't settled. By DD-RSH-CAM's own states, at +2, 0, −2, −3 and −4, (+2/−2) lies 1.27 eV above the valence-band top, and (−2/−3) lies 0.18 eV below the conduction-band bottom.", "The functionals r²SCAN and HSE06 agree that this defect can turn positive (a donor level) or negative (an acceptor level), but not on its charges: in r²SCAN it is stable at a charge of +2, +1, 0, −1, −2, −3 and −4; in HSE06 at +2, −1, −2, −3 and −4. A level counts here however deep it is, and needn't dope the crystal. The defect has no settled list of charges in DD-RSH-CAM. Of the levels that can be compared, (−3/−4) differs most: r²SCAN and HSE06 put it 84% and 94% of the way up their gaps, and differ by 10% of the gap. Levels that aren't settled in DD-RSH-CAM are left out of this comparison, and the functionals may differ more on those. These results aren't independent: each hybrid starts from r²SCAN's structures and spins and tries no other charge, and r²SCAN takes HSE06's band edges.", "Across a series of dopants on Hf's site in this crystal, r²SCAN, HSE06 and DD-RSH-CAM mostly agree on the trend of the levels that all three give as values. Among 10 dopants, 29 pairs of those levels have the same charges and lie at least 5% of the gap apart in some functional, and all three put 26 of these pairs in the same order. That leaves out any level that one of them doesn't settle, on which they may agree less. On whether a dopant can turn positive, negative, both or neither anywhere in the gap, they agree for 10 of the 10 whose stable charges all three give.", "The remaining notes are on the crystal's structure and ground state.", "The crystal lies 20 meV per atom above another structure of this formula, a measured one (COD 1528988) in space group P2_1/c."]}, "run_times": {"this_property": ["Our DFT code, r²SCAN DFPT permittivity and Born charges with their ground state (12 atoms, 96 k-points, further k-points of its own for the field's response): 10 s on 16 vCPUs (AMD EPYC).", "Our DFT code, RPA@r²SCAN dielectric matrix at one q-point with its ground state (12 atoms, 4 k-points, 1,199 empty bands, 150 eV screening cutoff): 20 s on 16 vCPUs (AMD EPYC).", "Our DFT code, DD-RSH-CAM single point (12 atoms, 36 k-points): 30 s on 16 vCPUs (AMD EPYC).", "Our DFT code, DD-RSH-CAM's screened stand-in single point with band energies (12 atoms, 36 k-points, bands at 10 k-points): 87 s on 16 vCPUs (AMD EPYC).", "Our DFT code, r²SCAN single point (12 atoms, 96 k-points): 13 s on 4 vCPUs (AMD EPYC).", "Our DFT code, HSE06 single point with band energies (12 atoms, 36 k-points, bands at 10 k-points): 60 s on 16 vCPUs (AMD EPYC).", "Our DFT code, r²SCAN single point with band energies (12 atoms, 128 k-points, bands at 4 k-points): 17 s on 4 vCPUs (AMD EPYC).", "Our DFT code, r²SCAN DFPT Γ-point phonons, permittivity and Born charges with their ground state (12 atoms, 96 k-points, further k-points of its own for the field's response): 32 s on 16 vCPUs (AMD EPYC).", "pydefect, finite-size charge corrections, 74 runs: 1 to 3 s each on 4 vCPUs, summing to 3.2 min.", "Its runs, timed or not, include those on the perfect crystal, and the semilocal search for the defect's structures."]}}